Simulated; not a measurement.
{"formula": "Sr2Mg12Al7", "space_group": "P-3", "property": "plasma frequency and Fermi velocity", "method": {"name": "r²SCAN", "program": "The DFT code and BoltzTraP2 26.3.1", "known_error": "In our tests on 28 metals, its plasma frequencies missed the measured ones by 13% in the median and were mostly too high, most of all in the magnets Fe and FeSn, at 1.7 and 2.6 times the measured."}, "notes": ["BoltzTraP2 interpolated the bands from 1868 irreducible k-points. The sums over the Fermi surface are at 300 K, without spin–orbit coupling. The plasma frequency is Drude's, unscreened. All electrons are taken to have one mean free path λ, which isn't calculated. Correlations that make electrons heavier are left out."], "caution": "The crystal's structure or ground state is in some doubt; see the notes after the results.", "structure": {"cell": {"a": 12.646, "c": 3.412}, "sites": [["Sr", "2d", "1/3", "2/3", 0.2454], ["Mg", "6g", 0.0693, 0.4489, 0.7497], ["Mg", "6g", 0.0816, 0.2454, 0.2561], ["Al", "1a", 0, 0, 0], ["Al", "6g", 0.1312, 0.7126, 0.7464]], "relaxed_in": "r²SCAN", "starting_structure": "a calculated one from the Alexandria database"}, "values": {"plasma_frequency_eV": 4.56, "rms_fermi_velocity_1e5_m_per_s": 6.96, "resistivity_times_mean_free_path_1e-16_ohm_m2": 18.3, "lowest_plasma_frequency_eV": 3.93, "highest_plasma_frequency_eV": 5.61, "resistivity_times_mean_free_path_along_best_axis_1e-16_ohm_m2": 12.7, "resistivity_times_mean_free_path_along_worst_axis_1e-16_ohm_m2": 23.5}, "ground_state": {"method": "r²SCAN", "program": "dft", "energy_above_hull_meV_per_atom": 97, "magnetic_order": "none"}, "notes_on_the_results": {"notes": ["The plasma frequency is 3.93 eV in the ab plane and 5.61 along c, with a root mean square of 4.56. On their own k-mesh, these sums have 0.37 states per eV and atom at the Fermi level.", "The resistivity times λ is 23.5 × 10⁻¹⁶ Ω m² in the ab plane and 12.7 along c, with a harmonic mean of 18.3.", "The remaining notes are on the crystal's structure and ground state.", "The crystal's relaxation moved far from the starting structure."]}, "run_times": {"this_property": ["r²SCAN single point with band energies, 10 runs (21 atoms, 144 k-points): from 9 s (bands at 36 k-points) to 78 s (bands at 628 k-points) on 16 vCPUs, summing to 7.6 min.", "BoltzTraP2, band interpolation and Boltzmann transport, 5 runs (21 atoms, 11 bands): from 4 s (36 irreducible k-points) to 23 s (1,868 irreducible k-points) on 4 vCPUs (AMD EPYC), summing to 50 s.", "Together these used 2.1 vCPU-hours."]}}